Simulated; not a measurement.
{"formula": "Cs3FeF6", "space_group": "Fm-3m", "property": "refractive index and optical absorption", "method": {"name": "r²SCAN+U by independent particles, moved to HSE06's gap, without excitons, local fields, phonons or spin–orbit coupling", "program": "dft", "known_error": "We have no test on magnets, and in our tests on 54 other crystals with direct gaps over 1.2 eV, it missed the refractive index measured below the gap by 3% on average."}, "notes": ["In a magnet one shift for all transitions is crude, and those within an ion's own shell, which colour many such crystals, are missing.", "The onsets share the error of HSE06's gap. In our tests on 44 magnetic insulators of 3d metals, HSE06 missed the measured gap, mostly an edge of absorption, by 0.7 eV on average, and was usually too wide.", "The remaining notes are on the crystal's structure and ground state.", "In our tests on five chlorides and bromides, the gap in r²SCAN with a U was up to 1.5 eV too narrow. We have tested no fluoride, whose gap may be several eV too narrow.", "r²SCAN+U can choose the wrong magnetic order, or give one to a crystal that really has none."], "values": {"refractive_index_at_long_wavelengths": 1.52, "electronic_permittivity": 2.3, "refractive_index_at_589_nm": 1.53, "abbe_number": 64, "onset_of_direct_absorption_at_1_per_μm_eV": 6.36, "onset_above_band_gap_eV": 1.02, "onset_of_direct_absorption_at_10_per_μm_eV": 6.39, "direct_absorption_at_589_nm_per_μm": 0, "efficiency_of_an_ideal_solar_cell_0.5_μm_thick_by_direct_absorption_percent": 0.0}, "structure": {"cell": {"a": 9.478}, "sites": [["Cs", "4a", 0, 0, 0], ["Cs", "8c", 0.25, 0.25, 0.25], ["Fe", "4b", 0.5, 0.5, 0.5], ["F", "24e", 0.2948, 0, 0]], "relaxed_in": "r²SCAN+U (U = 2.5 eV on Fe)", "starting_structure": "a calculated one from the Open Quantum Materials Database"}, "ground_state": {"method": "r²SCAN+U", "program": "dft", "energy_above_hull_meV_per_atom": 6, "magnetic_order": "antiferromagnetic"}, "notes_on_the_results": {"notes": ["Every transition is moved up by 1.32 eV, which makes the least direct gap 5.33 eV, as in HSE06. That is also its band gap.", "The transition across r²SCAN+U's least direct gap is forbidden or nearly so: its Kane energy 2|p|²/m is under 0.01 eV. The first transition at that point whose mean Kane energy is 1 eV or more lies 2.44 eV higher.", "Direct absorption that is under 1 per μm, but can still matter in a thick piece, begins at the least direct gap of 5.33 eV.", "Up to 12 eV, the mean ε₂, smoothed by 0.1 eV, has peaks of 1.6 at 6.9 eV, 2.0 at 7.7 eV, 1.7 at 8.9 eV and 1.9 at 11.0 eV.", "The remaining notes are on the crystal's structure and ground state.", "The crystal lies 6 meV per atom above another structure of this formula, one built by analogy with a form of Na₃FeF₆, in space group P2_1/c."]}, "run_times": {"this_property": ["HSE06 single point with band energies (20 atoms, 16 k-points, bands at 2 k-points, spin-polarised): 44 s on 16 vCPUs (Intel Xeon).", "r²SCAN+U single point with independent-particle optics (20 atoms, 108 k-points, 176 bands, k·p interpolation between the k-points, spin-polarised): 36 s on 16 vCPUs (AMD EPYC).", "r²SCAN+U single point with independent-particle optics (20 atoms, 108 k-points, 1 k-point for the optics, 52 empty bands, spin-polarised): 12 s on 16 vCPUs (AMD EPYC).", "Together these used 25 vCPU-minutes."]}}